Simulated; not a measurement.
{"formula": "UON", "space_group": "Pnma", "property": "refractive index and optical absorption", "method": {"name": "r²SCAN by independent particles, moved to HSE06's gap, without excitons, local fields, phonons or spin–orbit coupling", "program": "dft", "known_error": "In our test on PbTe, whose gap spin–orbit coupling nearly closes, this method falsely made it a solar cell of 28% efficiency."}, "notes": ["Spin–orbit coupling, which is left out, splits a partly filled f shell, and may change the gap and this spectrum markedly.", "The onsets share the error of HSE06's gap. We have no test on such magnets, and in our tests on four magnetic dioxides of actinides HSE06 missed the measured gap by 0.3 eV on average.", "The remaining notes are on the crystal's structure and ground state.", "A partly filled 5f shell has several states in r²SCAN, and a calculation can end in one that is up to 0.1 eV per atom above the lowest, with another gap and another ranking of the magnetic orders. In our tests against measurement, r²SCAN bound U₂N₃ too strongly, by 0.12 to 0.15 eV per atom, though it had UN's formation energy right.", "The ground state's moments on uranium are the spins alone, without the orbital moments that spin–orbit coupling brings. The real moments on uranium, and their order, may be quite different, or they may vanish.", "r²SCAN puts the filled 5f levels of uranium too high and the empty ones too low, so the real gap may be much wider than r²SCAN's.", "The ground state's two gaps alone don't show whether spin–orbit coupling has inverted the bands.", "With spin–orbit coupling a gap in r²SCAN is usually too narrow, unless the bands are inverted, so it needn't be nearer the real one than the gap without.", "r²SCAN can choose the wrong magnetic order, or give one to a crystal that really has none."], "caution": "Some of these results are doubtful; see the notes after them.", "structure": {"cell": {"a": 7.535, "b": 3.776, "c": 5.392}, "sites": [["U", "4c", 0.127, 0.25, 0.235], ["O", "4c", 0.3837, 0.25, 0.9706], ["N", "4c", 0.3701, 0.25, 0.4698]], "relaxed_in": "r²SCAN", "starting_structure": "a calculated one from the Alexandria database"}, "values": {"refractive_index_at_long_wavelengths": 2.99, "electronic_permittivity": 8.95, "refractive_index_at_589_nm": 3.5, "refractive_index_at_589_nm_by_polarisation": {"along a": 3.48, "along b": 3.38, "along c": 3.64}, "birefringence_at_long_wavelengths": 0.128, "birefringence_at_589_nm": 0.262, "abbe_number": null, "onset_of_direct_absorption_at_1_per_μm_eV": 2.41, "onset_above_band_gap_eV": 0.22, "onset_of_direct_absorption_at_10_per_μm_eV": 2.5, "direct_absorption_at_589_nm_per_μm": 0, "efficiency_of_an_ideal_solar_cell_0.5_μm_thick_by_direct_absorption_percent": 13.6}, "ground_state": {"method": "r²SCAN", "program": "dft", "energy_above_hull_meV_per_atom": 0, "magnetic_order": "antiferromagnetic", "kind_of_order_is_decided_in_this_method": false}, "notes_on_the_results": {"notes": ["Spin–orbit coupling takes much of r²SCAN's gap, so this spectrum, which lacks it, may be far from the real one.", "Every transition is moved up by 1.82 eV, which makes the least direct gap 2.20 eV, as in HSE06. That is also its band gap.", "The transition across r²SCAN's least direct gap, at Γ, is forbidden or nearly so: its Kane energy 2|p|²/m is under 0.01 eV. No transition at that point up to 3.0 eV higher has a mean Kane energy of 1 eV.", "The polarisations' onsets lie close together: their spread, from where one reaches 1 per μm to where all do, is 0.05 eV.", "Up to 9 eV, the mean ε₂, smoothed by 0.1 eV, has peaks of 14 at 2.6 eV and 10 at 4.9 eV.", "The mean index rises by 1.9102 from 656 to 486 nm, for an Abbe number of 1.3, which doesn't count, since the crystal absorbs at or near those wavelengths.", "Sunlight (AM1.5G) offers 10.7 mA/cm² above the band gap of 2.20 eV, of which a film 500 nm thick on a mirror, with no reflection at its front, absorbs 7.8. With only the radiative loss of a perfect absorber with that gap, a film's efficiency would be 13.6%. That is as uncertain as the absorption near the edge.", "The shift exceeds the gap that it corrects, so the strength of the absorption near the edge is uncertain. Where that absorption is strong, the index is uncertain too, even at long wavelengths. In a magnet one shift for all transitions is crude, and those within an ion's own shell, which colour many such crystals, are missing. With uranium, spin–orbit coupling could lower the edge by anything from almost nothing to about 1.2 eV, and no value from this spectrum is corrected for that. If p, d or f levels of uranium form a band edge, spin–orbit coupling mixes them, which can brighten a weak or forbidden transition, though not one that parity forbids. r²SCAN misplaces the f levels of uranium, so the transitions from or to them are unreliable.", "The remaining notes are on the crystal's structure and ground state.", "The magnetic order is undecided, since the lowest states are too close to rank with confidence.", "The gap depends on the order: in r²SCAN and on the same k-points, another state, with a net moment of 1.0 μB per formula unit, has no gap."]}, "run_times": {"this_property": ["HSE06 single point with band energies, 2 runs (12 atoms, 64 k-points, bands at 3 k-points, spin-polarised): 96 s to 3.1 min each on 16 vCPUs.", "PBEsol+U single point, 2 runs (12 atoms, 16 k-points, spin-polarised): 21 to 25 s each on 4 vCPUs (Intel Xeon).", "PBEsol+U search for the lowest filling of the orbitals (12 atoms, 16 k-points, spin-polarised, light settings): 45 s on 4 vCPUs (Intel Xeon).", "r²SCAN single point with independent-particle optics, 2 runs (12 atoms, 600 k-points, spin-polarised): 2.8 min (1 k-point for the optics, 63 empty bands) and 15 min (83 empty bands, k·p interpolation between the k-points) on 16 vCPUs (Intel Xeon).", "Together these used 6.2 vCPU-hours."]}}